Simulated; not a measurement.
{"formula": "InGe2NbO8", "space_group": "I-4m2", "property": "band gap", "method": {"name": "HSE06, without phonons or spin–orbit coupling, but for the values that name the coupling", "program": "dft"}, "notes": ["Coordinates of k are in the reciprocal axes of the conventional cell."], "values": {"band_gap_eV": 4.69, "gap_type": "direct", "valence_top_at": "zone-boundary point k = (0.5, 0.5, 0)", "conduction_bottom_at": "zone-boundary point k = (0.5, 0.5, 0)", "least_direct_gap_eV": 4.69, "band_gap_with_spin_orbit_eV": 4.69}, "structure": {"cell": {"a": 6.615, "c": 6.268}, "sites": [["In", "2a", 0, 0, 0], ["Ge", "2b", 0, 0, 0.5], ["Ge", "2c", 0, 0.5, 0.25], ["Nb", "2d", 0, 0.5, 0.75], ["O", "8i", 0.1987, 0, 0.3167], ["O", "8i", 0.3187, 0, 0.9527]], "relaxed_in": "r²SCAN", "starting_structure": "a calculated one from the Alexandria database"}, "ground_state": {"method": "r²SCAN", "program": "dft", "energy_above_hull_meV_per_atom": 97, "band_gap_eV": 3.59, "magnetic_order": "none"}, "notes_on_the_results": {"notes": ["Spin–orbit coupling doesn't change the gap in r²SCAN on this structure, and so is taken not to change HSE06's."], "on_the_method": {"known_error": "In our tests on 35 oxides of early transition metals to which it gave over 4 eV, HSE06's gap was always wider than the measured one, mostly an edge of absorption, by 1.0 eV on average."}}, "run_times": {"this_property": ["HSE06 single point with band energies (12 atoms, 32 k-points, bands at 2 k-points): 10 s on 16 vCPUs (AMD EPYC).", "r²SCAN+SOC single point with band energies (12 atoms, 4×4×4 k-mesh, with a search for the band edges over many further k-points): 16 s on 16 vCPUs (AMD EPYC).", "Together these used 6.9 vCPU-minutes.", "Of these, the runs added for a study of the band edges with spin–orbit coupling (methods run: r²SCAN+SOC) used 4.3 vCPU-minutes.", "A calculation may also rest on runs that weren't added for it."]}}